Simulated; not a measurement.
{"formula": "HfMoMn", "space_group": "Imma", "property": "electric field gradients and quadrupole couplings", "method": {"name": "r²SCAN", "program": "dft", "known_error": "In our tests on 74 crystals, none a known magnet or with a U, 83 quadrupole couplings lay typically 10% from the measured ones, but small ones can be far off, and in four salts with nearly degenerate d orbitals Fe's Mössbauer splittings were mostly 1.6 to 3 times too large."}, "notes": ["The gradients are for atoms at rest. Vzz is the tensor's principal value of largest size. A coupling is the size of eQVzz/h, for the isotope's tabulated quadrupole moment Q (Stone, IAEA, INDC(NDS)-0833, 2021).", "Spin–orbit coupling is left out, which can move the gradients at and beside Hf. In our tests it moved some heavy elements' by next to nothing, and Bi's in Bi₂Se₃ by over half.", "The gradients are those of the magnetic state, whose order, uneven filling of the orbitals or slight distortion can give a site a gradient or an asymmetry that the structure's symmetry forbids. Where it makes a site's atoms differ, the largest is given. An NQR line leaves out the hyperfine field of that order, which would split it.", "The remaining notes are on the crystal's structure and ground state.", "r²SCAN can give a metal moments that are too large, or that the real one lacks, and can choose the wrong order."], "caution": "Some of these results are doubtful; see the notes after them.", "values": {"sites": {"Hf": {"Vzz_1e21_V_per_m2": -3.78, "asymmetry": 0.1, "isotope": "177Hf", "quadrupole_coupling_size_MHz": 308, "highest_NQR_line_MHz": 65.9}, "Mo": {"Vzz_1e21_V_per_m2": 7.75, "asymmetry": 0.06, "isotope": "95Mo", "quadrupole_coupling_size_MHz": 4.12, "highest_NQR_line_MHz": 1.24}, "Mn": {"Vzz_1e21_V_per_m2": -1.78, "asymmetry": 0.83, "Vzz_axis": "at 35° to its shortest bond (to Mo)", "isotope": "55Mn", "quadrupole_coupling_size_MHz": 14.2, "highest_NQR_line_MHz": 3.86}}}, "structure": {"cell": {"a": 5.11, "b": 5.253, "c": 7.373}, "sites": [["Hf", "4e", 0, 0.25, 0.6255], ["Mo", "4c", 0.25, 0.25, 0.25], ["Mn", "4a", 0, 0, 0]], "relaxed_in": "r²SCAN", "starting_structure": "a calculated one, made by putting other elements into a structure from the Materials Project or the Crystallography Open Database and relaxing it with the learned potential PET-OMat"}, "ground_state": {"method": "r²SCAN", "program": "dft", "energy_above_hull_meV_per_atom": 44, "magnetic_order": "antiferromagnetic"}, "notes_on_the_results": {"notes": ["By Löwdin's projections, Mn's d orbitals hold 5.75 electrons, and dxy + dx²−y² − (dxz + dyz)/2 − dz² is −0.03, with z along the axis of Vzz. These counts move charge from anions to cations, so they compare only between sites with like neighbours, and to about 0.03 electron. A positive imbalance makes Vzz more positive, but uneven p orbitals, which aren't counted, often outweigh it.", "At Hf and Mo, a coarser mesh of k-points may change the gradient by up to a quarter, or by 0.04 × 10²¹ V/m² where it is small.", "Where the asymmetry is near 1, Vzz's sign and axis say little."]}, "run_times": {"this_property": ["r²SCAN single point with electric field gradients, 2 runs (12 atoms, spin-polarised): 35 s (480 k-points) and 49 s (972 k-points) on 16 vCPUs (AMD EPYC).", "r²SCAN single point (12 atoms, 480 k-points, spin-polarised): 46 s on 16 vCPUs (AMD EPYC).", "Together these used 35 vCPU-minutes."]}}